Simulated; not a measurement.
{"material": "amorphous Ag₁₅Ge₉Te₅₆S₂₀", "nominal_atomic_percent": {"Ag": 15.0, "Ge": 9.0, "S": 20.0, "Te": 56.0}, "how_its_cells_were_made": "The learned potential PET-MAD-S 1.6 cooled 6 melts of about 100 atoms (starting temperature 1100 to 1300 K) at 12 to 14 K/ps, under 1 GPa and with its pressure corrected to DFT's, to 45% of their starting temperature, and then to 300 K in a few ps. VASP, in r²SCAN+rVV10 without spin, then relaxed each glass's atoms and volume at 0 K. The melts were cooled under a load, which was chosen to bring six trial glasses near their measured densities. So fast a quench leaves more disorder than a real glass has, and the composition may really crystallise or unmix.", "cell": "Number 5 of 6. One cell's values scatter about the glass's.", "atoms_in_the_cell": {"Ag": 14, "Ge": 9, "S": 20, "Te": 55}, "structure": {"method": "A learned potential's quench, last relaxed in r²SCAN+rVV10 by our DFT code.", "cubic_cell_side_angstrom": 14.209, "positions_angstrom": {"Ag": [[11.68, 2.09, 3.11], [2.61, 3.18, 11.84], [13.05, 6.69, 9.47], [5.47, 3.39, 8.71], [1.78, 9.75, 4.61], [1.73, 1.65, 9.24], [13.13, 9.8, 3.54], [0.89, 1.7, 4.11], [3.57, 6.53, 7.05], [11.02, 3.2, 10.85], [5.12, 8.51, 9.87], [4.83, 8.14, 12.77], [13.7, 9.1, 13.12], [14.06, 7.89, 1.52]], "Ge": [[12.58, 3.41, 6.77], [12.85, 5.26, 13.21], [6.96, 2.04, 11.89], [4.29, 11.6, 2.77], [11.5, 5.82, 4.35], [9.25, 6.74, 9.4], [7.93, 11.07, 9.38], [7.98, 13.99, 9.88], [8.44, 4.3, 4.48]], "S": [[6.25, 12.58, 9.58], [10.66, 4.61, 13.06], [6.46, 2.69, 13.89], [6.55, 4.06, 5.73], [10.46, 9.37, 3.18], [9.64, 12.56, 9.38], [5.3, 1.54, 10.51], [9.72, 5.65, 5.7], [3.74, 6.53, 2.89], [2.14, 12.03, 3.63], [12.77, 3.98, 4.47], [9.78, 8.44, 8.09], [8.33, 3.3, 10.67], [8.19, 0.12, 12.09], [10.88, 5.31, 9.19], [12.8, 7.09, 12.03], [9.19, 2.37, 3.89], [13.51, 11.68, 5.22], [13.31, 5.53, 1.18], [13.58, 1.46, 6.11]], "Te": [[7.81, 9.13, 3.93], [7.74, 12.34, 3.02], [7.88, 13.98, 6.21], [10.58, 14.03, 5.73], [11.51, 11.74, 0.21], [5.32, 11.43, 6.55], [1.28, 7.08, 4.0], [7.65, 9.62, 7.25], [6.93, 8.04, 1.55], [10.66, 5.83, 1.82], [3.02, 0.43, 11.38], [0.34, 4.59, 8.34], [6.58, 6.06, 9.22], [3.99, 4.24, 3.37], [10.85, 13.18, 2.6], [11.67, 11.61, 6.66], [3.49, 2.18, 7.1], [1.39, 10.28, 11.19], [7.51, 11.16, 0.51], [2.55, 7.25, 10.87], [8.06, 1.91, 8.33], [11.14, 1.45, 8.64], [4.83, 9.47, 4.68], [7.74, 5.33, 2.13], [4.37, 4.41, 13.65], [1.73, 3.2, 1.99], [10.28, 2.93, 0.65], [2.2, 4.39, 5.87], [7.27, 9.61, 11.49], [12.54, 13.03, 10.89], [2.54, 13.9, 5.28], [2.39, 6.6, 13.57], [2.06, 8.85, 7.29], [13.65, 1.41, 13.94], [3.05, 4.85, 9.55], [12.91, 7.69, 5.42], [5.44, 13.22, 0.0], [0.67, 13.16, 12.45], [13.74, 0.23, 8.29], [9.25, 7.69, 11.88], [7.22, 0.6, 1.57], [3.72, 10.68, 13.08], [6.54, 6.02, 12.7], [10.99, 0.9, 13.05], [3.53, 10.64, 8.86], [11.82, 10.33, 11.11], [0.01, 10.62, 1.11], [2.9, 9.65, 1.36], [3.23, 0.84, 1.2], [13.46, 0.01, 2.41], [4.63, 0.64, 3.63], [6.27, 6.42, 6.41], [14.0, 3.43, 11.73], [13.63, 9.44, 9.05], [10.14, 9.37, 0.85]]}}, "density": {"method": "The volume that VASP's r²SCAN+rVV10 gave after the learned potential's quench.", "known_error": "It was about 4% under the measured density in 32 chalcogenide glasses and films.", "g_per_cm3": 5.69}, "thermal_conductivity": {"method": "Calculated by the harmonic theory of Allen and Feldman, in r²SCAN+rVV10 without spin, by our plane-wave PAW DFT code. That relaxed the cell's atoms again at its volume, to 0.003 eV/Å, and found its force constants by perturbation theory, at 420 eV and Γ. They were interpolated to 4×4×4 wavevectors. The long-ranged forces of the Born charges are left out in this cell, where the filled and empty levels at that k-point, which may be a defect's, lie within 0.5 eV, and the levels there are smeared by 0.05 eV. A mode's diffusivity sums its couplings to the others by the heat flux, and we gave that sum's delta function a Gaussian's standard deviation of 0.33 meV, which is four spacings of the lower half of the modes. The modes have Bose–Einstein statistics, and the structure is frozen at every temperature. Anharmonicity, the long free paths of sound waves, any electrons' heat and a film's interfaces are left out.", "known_error": "It usually reads low, and it failed its check on changes. For about 35 chalcogenide glasses and films at room temperature, it gave a median of about 0.75 of the measured value, and 0.6 to 1.15 for eight in ten. Most bulk selenides read about 0.7, as did Ge₂Sb₂Te₅, the best-measured film, while one laboratory's films and two Te-rich glasses mostly read high. It followed the changes among bulk Ge–Ga–Se glasses, but among like tellurides it did worse than assuming none. Other temperatures are unchecked, and many such glasses soften or crystallise below 600 K.", "at_300_k_w_per_m_k": 0.162, "along_x_y_and_z_at_300_k_w_per_m_k": [0.167, 0.171, 0.148], "by_temperature_w_per_m_k": {"100 K": 0.15, "150 K": 0.157, "200 K": 0.16, "250 K": 0.161, "300 K": 0.162, "400 K": 0.163, "500 K": 0.163, "600 K": 0.163}}, "run_times": ["r²SCAN+rVV10 relaxation, perturbation theory and Allen–Feldman sums in our DFT code (98 atoms): 3,187 s on 16 vCPUs (AMD EPYC)."]}